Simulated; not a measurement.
{"formula": "La4Ir2Sb", "space_group": "Cmcm", "property": "magnetic ground state among collinear orders", "method": {"name": "r²SCAN", "program": "dft", "known_error": "On metals with no moment on V to Ni or in an f shell in our tests, it told rightly whether a magnet has a net moment or is an antiferromagnet in 4 of 7, gave moments to 7 of 18 that have no magnetic order, and made weak magnets' moments several times too large. Its competing phases and elements may have used any of our builds. Put on one zero, their energies agreed within 0.13 meV per atom in nine of ten, but about one magnetic run in fifty ended in another state."}, "notes": ["The moments are spins alone, and a site's is that within a sphere whose radius is about 0.4 of its atom's shortest bond.", "A label such as La2 counts that element's sites, in the structure's order.", "The values leave out spin–orbit coupling."], "caution": "Some of these results are doubtful; see the notes after them.", "values": {"magnetic_order": "antiferromagnetic", "kind_of_order_is_decided_in_this_method": true, "net_moment_μB_per_formula_unit": 0.0, "site_moments_μB": {"La2": [0.02, -0.02], "La3": [0.01, -0.01], "Ir": [0.01, -0.01]}, "list_of_orders": [{"order": "spins opposed in half of the La3–La3 pairs at 3.81 Å and all of the La1–La3 pairs at 4.09 Å", "energy_meV_per_magnetic_atom": -1.9}, {"order": "the ground state's order (spins opposed in all of the La3–La3 pairs at 3.81 Å, all of the La2–La3 pairs at 4.55 Å and none of the La2–La2 pairs at 7.22 Å)", "energy_meV_per_magnetic_atom": -1.9}, {"order": "spins opposed in half of the La3–La3 pairs at 3.81 Å, none of the La2–La3 pairs at 4.55 Å and none of the La2–La2 pairs at 7.22 Å", "energy_meV_per_magnetic_atom": -1.5}, {"order": "parallel spins", "energy_meV_per_magnetic_atom": 0}]}, "structure": {"cell": {"a": 4.369, "b": 14.005, "c": 13.981}, "sites": [["La", "4a", 0, 0, 0], ["La", "4c", 0, 0.4359, 0.25], ["La", "8f", 0, 0.271, 0.6095], ["Ir", "8f", 0, 0.37, 0.0603], ["Sb", "4c", 0, 0.1064, 0.25]], "relaxed_in": "r²SCAN", "starting_structure": "a calculated one from the Alexandria database"}, "ground_state": {"method": "r²SCAN", "program": "dft", "energy_above_hull_meV_per_atom": 22}, "notes_on_the_results": {"notes": ["By their coarse meshes of k-points, the list's energies can be several meV off.", "Another structure of this formula, one built by analogy with a form of La₄Ir₂Tl, in space group Pnma, lies 15 meV per atom below the crystal.", "Spins are opposed in all of the La3–La3 pairs at 3.81 Å and in none at 3.93 Å. Each spin is spread over several atoms or lies between them. The spin density's absolute value adds up to 0.55 μB per formula unit, and the moments within atomic spheres, without their signs, to 0.07. The state that counts as parallel spins has a net moment of 0.60 μB per formula unit. DFT often gives a metal weak moments that the real one lacks, so this one's may not be real.", "This is the lowest state found from 17 collinear starts. The list's distances and energies, per magnetic atom, are from rougher runs with fewer k-points, on the structure relaxed from parallel spins. With the full k-points, and relaxed only where that promised a gain, this state lies 1.3 meV per magnetic atom below parallel spins. Relaxing this order promised next to no gain, so its structure is the one to which the parallel start relaxed. Most of the moment lies outside the spheres of the atoms that count as magnetic, so these energies aren't couplings between those atoms' spins. The list leaves out the starts that lost their opposed spins, or that were compared only on other k-points, and some higher states. The order that is lowest in the list has no final run with opposed spins to set against this one, so the pattern of the opposed spins is in doubt. The atoms that count as magnetic here are 3/4 of the La.", "Another opposed order of its spins, which wasn't relaxed, may lie as low, and would have somewhat different moments and bands."]}}